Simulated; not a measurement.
{"step": "Ti(CH3CH(CH2)CH3)I3* → Ti(CH3C(CH2)CH3)I3* + H*", "abbreviations": {"CH3CH(CH2)CH3": "isobutyl, C4H9"}, "face": "Al₃Ti(110)", "about": "Part of a network of reactions for the thermal atomic layer deposition of Al3Ti on itself. The slab was cut from the crystal at rev-vdW-DF2's lattice (a = 3.833, c = 8.610 Å), and is 8.1 Å thick, with its lowest 57% of atoms held and Al outermost. In rev-vdW-DF2 it had the lowest surface energy of 23 endings of 9 low-index faces that aren't polar, each in its smallest cell, at chemical potentials midway between those of the film's equilibria with its two neighbouring solids. In rev-vdW-DF2's tests of this slab with Cl, CO and an adatom, a finer k-mesh than the energies' moved an energy of adsorption by up to 0.03 eV (1.9%), a wider cell (where the site was the same) by 0.007 eV (0.5%), and more held layers by 0.07 eV (4.5%), where the percentages are of those energies' mean size.", "method": "Plane-wave PAW DFT in our DFT code. rev-vdW-DF2 made the structures and vibrations, from starts that learned potentials proposed, and r²SCAN+rVV10, optB88-vdW and RPBE are single points on those structures. optB88-vdW is close kin to rev-vdW-DF2, so their agreement shows little, and RPBE has no dispersion, so it binds large fragments too weakly. A star marks what is adsorbed. Each fragment is alone in its cell on a clean face, where a film that grows is crowded and rough. Energies are electronic, with no zero-point energy unless they say so. The slab is Al66Ti18, with its lowest 48 atoms held, in a cell of 1.40 nm² by 27.5 Å, with a dipole correction. Its k-mesh is 2×2 shifted for structures and 3×3 shifted for energies, which are extrapolated from a Gaussian smearing of 0.2 eV. Each energy had a search for lower electronic states. rev-vdW-DF2's also tested for a magnet, and the other methods have spin only where it found one. Wavenumbers are with the slab held still, so by the reduced mass the stretch of a bond to one of its atoms is too low, by up to about half where that atom is much the lighter. Reactants and products are each at their lowest found, and apart, from runs that aren't among those timed here. Atoms count as bonded within 1.22 times the sum of their covalent radii plus 0.1 Å, and hollows of different stacking aren't told apart.", "search": "The learned potential PET-MAD began 18 scans and 40 guesses with the bonds half made, and refined the lowest, which it also tried at 24 other places. Another learned potential climbed from 32 copies of the lowest tops. DFT tried 3 of the lowest paths, and a lower one may exist. Moves between sites and conformers are taken to be faster than the step. One calculator jumped between all these structures, which is the likely cause of any warning on its trajectory's energy.", "known_errors": ["Against 15 barriers of small molecules on Ru, Rh, Ir and NiAl, derived from measurements (three are those of functionals that match molecular beams, one of them RPBE), the mean absolute error was 0.41 eV (46% of the mean size) in rev-vdW-DF2, 0.50 (55%) in r²SCAN+rVV10, 0.35 (39%) in optB88-vdW and 0.16 (18%) in RPBE. On average rev-vdW-DF2 put the 7 from the gas 0.56 eV (77%) too low, the 5 splittings on the surface 0.29 eV (31%) too low and the 3 recombinations 0.28 eV (22%) too high. In rev-vdW-DF2, 29 differences between them of over 0.2 eV (0.87 on average) were 58% off, and 86% had the right sign. So rev-vdW-DF2 missed our pass mark (0.2 eV and 25%, with differences under 50% off and 85% right in sign). RPBE met it. Trends between faces are barely tested. No measured case had a halogen, a precursor or a large ligand, or was on Mo or a silicide.", "In all 26 whole reactions that were checked against tabulated enthalpies (of metal halides, carbonyls and RuO₄), all four methods put the way from the gaseous precursor to the film too far uphill, by a mean 1.6 to 1.9 eV a molecule (47% to 57% of the mean size). Their spread doesn't show this error, and how it's shared among the steps is unknown.", "A random 162 steps were searched again on PET-MAD alone, about three times as hard and from another seed. In rev-vdW-DF2 its top was over 0.1 eV lower (about 14% of a typical barrier) in 24, and that much higher in 11. Only 10 of the lower ones were converged saddles that lead to the products, and those were at most 0.5 eV lower.", "As a test of the program alone, VASP made r²SCAN+rVV10 single points on the same structures for 1099 steps of smaller fragments without spin. Its barriers differed from our DFT code's by a mean 0.004 eV (0.6% of their mean size), and by at most 0.03."], "outcome": "The top is a saddle that was converged on DFT's forces, with a negative curvature along its mode. DFT relaxations from its two sides gave the structures before and after it. Those could stop at 0.05 eV/Å, so either may be a shelf and no true minimum.", "top_above_the_reactants_eV": {"r²SCAN+rVV10": 1.21, "optB88-vdW": 1.22, "RPBE": 1.39}, "reaction_energy_eV": {"rev-vdW-DF2": 0.45, "r²SCAN+rVV10": 0.53, "optB88-vdW": 0.45, "RPBE": 0.72, "range": "0.27 eV, 50% of their mean size (0.08 eV without RPBE)", "signs": "agree"}, "rates": {"about": "By transition-state theory, at kT/h over the highest in free energy of the top and the two sides, with no tunnelling, diffusion or count of equivalent paths. Where two fragments meet, a constant is per site, and is to be multiplied by both coverages. The adsorbate's atoms vibrate harmonically on a rigid slab, with imaginary modes and those under 50 cm⁻¹ raised to that, which understates the entropy of what is loosely bound.", "°C": [200, 300, 400], "forward": {"rev-vdW-DF2_zero_point_change_to_the_top_eV": -0.23, "rev-vdW-DF2_prefactor_over_the_top_at_300_°C_per_s": "1.1e+13", "log10_rate_constant_per_s": {"rev-vdW-DF2": [3.0, 4.8, 6.1], "r²SCAN+rVV10": [2.6, 4.5, 5.8], "optB88-vdW": [2.4, 4.4, 5.7], "RPBE": [0.6, 2.8, 4.4], "range": [2.4, 2.0, 1.7], "range_without_RPBE": [0.6, 0.4, 0.4]}}, "backward": {"rev-vdW-DF2_zero_point_change_to_the_top_eV": -0.06, "rev-vdW-DF2_prefactor_over_the_top_at_300_°C_per_s": "4.7e+13", "log10_rate_constant_per_s": {"rev-vdW-DF2": [6.6, 7.9, 8.8], "r²SCAN+rVV10": [7.0, 8.3, 9.1], "optB88-vdW": [6.1, 7.5, 8.5], "RPBE": [7.1, 8.3, 9.2], "range": [1.0, 0.8, 0.7], "range_without_RPBE": [0.9, 0.8, 0.6]}}}, "in_rev-vdW-DF2": {"apart": {"Ti(CH3CH(CH2)CH3)I3*": "Ti to 4 Al and 1 Ti; C to 1 Al; I to 1 Al (×3)", "Ti(CH3C(CH2)CH3)I3*": "Ti to 4 Al and 1 Ti; C to 1 Al (×2); I to 1 Al (×3)", "H*": "H to 2 Al and 1 Ti"}, "along_the_path": {"before": {"parting_C5–H6_Å": 1.11, "bonded": "Ti to 4 Al and 1 Ti; C to 1 Al; I to 1 Al (×3)"}, "top": {"eV_against_the_top_on_the_structures_mesh": 0.0, "parting_C5–H6_Å": 1.85, "bonded": "Ti to 4 Al and 1 Ti; C to 1 Al; H to 1 Al and 1 Ti; I to 1 Al (×3)"}, "after": {"eV_against_the_top_on_the_structures_mesh": -0.93, "parting_C5–H6_Å": 4.49, "bonded": "Ti to 4 Al and 1 Ti; C to 1 Al; H to 2 Al and 1 Ti; I to 1 Al (×3)"}}, "at_the_top": {"bonds_to_the_slab_Å": {"Ti1–Ti(s)": [2.77], "Ti1–Al(s)": [2.8, 2.93, 3.01, 3.06], "C2–Al(s)": [2.21], "H6–Al(s)": [1.9], "H6–Ti(s)": [2.0], "I15–Al(s)": [2.71], "I16–Al(s)": [2.82], "I17–Al(s)": [2.8]}, "own_bonds_Å": {"Ti1–C2": 2.55, "C2–C5": 1.45, "C5–C7": 1.5, "C5–C11": 1.49, "Ti1–I15": 2.96, "Ti1–I16": 2.88, "Ti1–I17": 2.9}, "bader_charge_e": -1.84, "bader_charges_e": {"Ti1": 1.05, "C2": -0.56, "C5": -0.02, "C7": 0.03, "C11": 0.01, "I15": -0.65, "I16": -0.62, "I17": -0.62}, "work_function_eV": {"clean": 4.3, "with_it": 4.15}, "d_band_centre_of_the_bonded_atoms_when_clean_eV": 1.23, "moment_of_the_cell_μB": 0.79, "largest_move_of_a_slab_atom_Å": 0.18, "wavenumbers_cm-1": "627i 21 35 42 50 75 79 82 88 90 99 121 148 150 164 177 180 189 197 205 323 394 427 507 557 685 827 895 928 961 987 1013 1042 1066 1259 1289 1338 1349 1373 1400 1405 1417 1430 2774 2889 2897 2935 2946 2982 2988 3036", "structure_Å": "Ti1 0.00 0.00 1.52; C2 1.56 1.84 2.35; H3 0.69 1.52 2.97; H4 2.44 1.22 2.56; C5 1.83 3.25 2.47; H6 2.10 3.71 0.69; C7 3.21 3.66 2.88; H8 3.30 3.56 3.98; H9 3.43 4.71 2.62; H10 3.99 3.01 2.44; C11 0.73 4.22 2.76; H12 -0.17 4.02 2.17; H13 1.06 5.25 2.59; H14 0.44 4.14 3.83; I15 -1.63 -2.12 2.78; I16 2.11 -1.62 2.63; I17 -2.10 1.62 2.69; Ti(s) -0.10 -0.14 -1.25; Al(s) -1.47 -2.28 0.09; Al(s) 1.33 2.06 0.16; Al(s) 1.28 -2.28 0.02; Al(s) -1.43 2.06 0.01; Ti(s) 2.59 4.15 -1.20"}}, "notes": ["Past the top further bonds part, to give TiI3* + CH3C(CH2)CH3* + H*, so the path doesn't end at the equation's products, and any backward rate follows only from detailed balance."], "doubts": ["Some of these results are doubtful; see the notes after them."], "notes_on_the_results": {"doubts": ["Ti(CH3CH(CH2)CH3)I3* has a moment in r²SCAN+rVV10 that differs from rev-vdW-DF2's by over 2 μB, so that energy may include the slab's own magnetism.", "Ti(CH3C(CH2)CH3)I3* has a moment in r²SCAN+rVV10 that differs from rev-vdW-DF2's by over 2 μB, so that energy may include the slab's own magnetism.", "The top has a moment in r²SCAN+rVV10 that differs from rev-vdW-DF2's by over 2 μB, so that energy may include the slab's own magnetism."]}, "run_times": ["a search for a fragment's poses with the learned potential PET-MAD (101 atoms): 1,091 s on 16 vCPUs (Intel Xeon).", "a search for a step's saddles with the learned potential PET-MAD (101 atoms): 1,438 s on 16 vCPUs (AMD EPYC).", "rev-vdW-DF2 search for a saddle and its ends in our DFT code, with the learned potential PET-MAD choosing the steps, 2 runs (101 atoms): 1,344 to 5,082 s each on 16 vCPUs (AMD EPYC, Intel Xeon).", "rev-vdW-DF2 relaxation of a slab in our DFT code (84 atoms): 22 s on 16 vCPUs (AMD EPYC).", "rev-vdW-DF2 single point on a slab in our DFT code, with a search for lower electronic states, 2 runs (84 atoms): 15 to 220 s each on 16 vCPUs (AMD EPYC).", "r²SCAN+rVV10 single point on a slab in our DFT code, with a search for lower electronic states (84 atoms): 85 s on 16 vCPUs (AMD EPYC).", "optB88-vdW single point on a slab in our DFT code, with a search for lower electronic states (84 atoms): 29 s on 16 vCPUs (AMD EPYC).", "RPBE single point on a slab in our DFT code, with a search for lower electronic states (84 atoms): 21 s on 16 vCPUs (AMD EPYC).", "searches for saddles and their ends with a learned potential, and not DFT (101 atoms): 18 s on one shared H100.", "rev-vdW-DF2 single point on a slab in our DFT code, with a search for lower electronic states (101 atoms): 108 s on 32 vCPUs (AMD EPYC).", "r²SCAN+rVV10 single point on a slab in our DFT code, with a search for lower electronic states (101 atoms): 1,687 s on 32 vCPUs (Intel Xeon).", "optB88-vdW single point on a slab in our DFT code, with a search for lower electronic states (101 atoms): 116 s on 32 vCPUs (AMD EPYC).", "RPBE single point on a slab in our DFT code, with a search for lower electronic states (101 atoms): 138 s on 32 vCPUs (Intel Xeon).", "rev-vdW-DF2 force constants of an adsorbate by finite differences in our DFT code, 3 runs (101 atoms): 667 to 1,766 s each on 16 vCPUs (AMD EPYC, Intel Xeon)."]}